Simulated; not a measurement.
{"formula": "TiNiSb", "space_group": "F-43m", "property": "relaxed structure and formation energy", "method": {"name": "r²SCAN", "program": "dft", "known_error": "On compounds other than oxides and halides in our tests, it missed measured formation enthalpies by 0.06 eV per atom and volumes by 1.6% on average."}, "notes": ["A learned potential took the relaxation's first steps, and DFT finished it. No distortion of lower symmetry was looked for, except any that an order of spins or orbitals brings, so the crystal may be unstable against one.", "The values with spin–orbit coupling rest on a further run, with no atom moved and the spins started along c. All the others leave it out.", "The hull is built from a list of measured and predicted phases of these elements, in the same method. Most of those were relaxed by a learned potential and then loosely by DFT, which in a few left the potential's cell as it was.", "In our tests the cohesive energies of 22 transition metals missed by 0.4 eV per atom on average, and a compound carries its elements' errors in proportion.", "The states at the Fermi level are averaged over about 0.1 eV.", "The formation energy is relative to ω-Ti (lower in r²SCAN than its usual form), ferromagnetic fcc Ni and rhombohedral Sb.", "The relaxed crystal is itself among the listed phases, one from the Materials Project."], "caution": "Some of these results are doubtful; see the notes after them.", "structure": {"cell": {"a": 5.911}, "sites": [["Ti", "4a", 0, 0, 0], ["Ni", "4c", 0.25, 0.25, 0.25], ["Sb", "4b", 0.5, 0.5, 0.5]], "relaxed_in": "r²SCAN", "before_relaxation": {"source": "a measured one from the Crystallography Open Database", "space_group": "F-43m", "cell": {"a": 5.878}, "sites": [["Ti", "4a", 0, 0, 0], ["Ni", "4c", 0.25, 0.25, 0.25], ["Sb", "4b", 0.5, 0.5, 0.5]]}}, "values": {"formation_energy_eV_per_atom": -0.557, "energy_above_hull_meV_per_atom": 52, "cohesive_energy_eV_per_atom": 4.52, "band_gap_eV": 0.0, "states_at_fermi_level_per_eV_per_atom": 0.74, "unenhanced_sommerfeld_coefficient_mJ_per_K2_per_mol_of_atoms": 1.73, "density_g_per_cm3": 7.34, "volume_Å3_per_atom": 17.21, "magnetic_order": "antiferromagnetic", "kind_of_order_is_decided_in_this_method": true, "net_moment_μB_per_formula_unit": 0.0, "formation_energy_with_spin_orbit_eV_per_atom": -0.554, "band_gap_with_spin_orbit_eV": 0.0, "states_at_fermi_level_with_spin_orbit_per_eV_per_atom": 0.74, "dimensions_of_bonding": 3, "is_polar": false, "nearest_neighbours_Å": {"Ni–Sb": 2.56, "Ti–Ni": 2.56}, "neighbours": {"Ti": "4 Ni at 2.56 Å and 6 Sb at 2.96 Å", "Ni": "4 Sb at 2.56 Å and 4 Ti at 2.56 Å", "Sb": "4 Ni at 2.56 Å and 6 Ti at 2.96 Å"}, "lowest_mixture_of_other_formulas": [{"formula": "Ti3Ni4Sb4", "space_group": "I-42m", "share_of_atoms": 0.766, "formation_energy_eV_per_atom": -0.629, "structure_is_from": "OQMD"}, {"formula": "Ti10NiSb5", "space_group": "I422", "share_of_atoms": 0.176, "formation_energy_eV_per_atom": -0.568, "structure_is_by_analogy": true}, {"formula": "TiNi3", "space_group": "P6_3/mmc", "share_of_atoms": 0.059, "formation_energy_eV_per_atom": -0.465, "structure_is_from": "the Materials Project"}], "energy_above_that_mixture_meV_per_atom": 52}, "measured": ["Measured at an unlisted temperature: a = 5.878 Å (Acta Physica Polonica, A 44, 147, 1973; COD 1539550). The relaxed volume is 1.7% larger.", "Measured: volume 16.87 Å³/atom (diffraction).", "Measured: volume 16.92 Å³/atom (diffraction)."], "notes_on_the_results": {"notes": ["Learned potentials relaxed some other structures of this formula and put them higher, and DFT didn't calculate them, so one may still be lower. Of those with another symmetry than this one, the nearest is in space group Pnma, and is estimated to lie about 80 meV per atom higher.", "DFT often gives a metal weak moments that the real one lacks, so this one's may not be real."]}, "run_times": {"relaxation_and_ground_state": ["r²SCAN single point, 8 runs: from 3 s (3 atoms, 9×9×9 k-mesh, light settings) to 64 s (6 atoms, 432 k-points, spin-polarised, light settings) on 4 vCPUs, summing to 2.6 min.", "r²SCAN single point (6 atoms, 2,048 k-points, spin-polarised): 30 s on 16 vCPUs (AMD EPYC).", "r²SCAN relaxation, 2 runs (3 atoms): 9 s (9×9×9 k-mesh, 4 steps) and 40 s (16×16×16 k-mesh, 3 steps) on 4 vCPUs.", "r²SCAN single point with band energies (6 atoms, 2,048 k-points, bands at 213 k-points, spin-polarised): 64 s on 16 vCPUs (AMD EPYC).", "r²SCAN single point with density of states (6 atoms, 196 k-points, 1,568-point k-mesh for the density of states, spin-polarised): 7 s on 16 vCPUs (AMD EPYC).", "r²SCAN+SOC single point with density of states (6 atoms, 196 k-points, 1,568-point k-mesh for the density of states): 2.8 min on 16 vCPUs (AMD EPYC).", "Together these used 86 vCPU-minutes."]}}